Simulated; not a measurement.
{"formula": "HfTiMoRh", "space_group": "P4mm", "property": "orbital make-up of the electronic states", "method": {"name": "r²SCAN, with Löwdin's projections of the states", "program": "our DFT code", "known_error": "In our tests on 61 crystals, our DFT code and VASP agreed within 0.05 eV on a centre and 1 point on a share nine times in ten, but another choice of orbitals often changes a share by 10 to 60% of itself, and typically moves a centre by 0.1 eV, or by 0.3 for an early metal's d and 0.7 for a metal's p."}, "notes": ["Our DFT code projects the states on free atoms' orbitals, made orthogonal by Löwdin's method, and our own script averages over energy, so counts and shares are approximate.", "A shell's centre is the mean energy of the middle 80% of its filled states, over all its element's atoms, and its marks are the means around their 10% and 90% points. Its count includes its share of the bonds, so a formally empty shell has one too.", "Energies are from the Fermi level, and states are counted down to −12 eV, or −17 for Hf 5d, Ti 3d and Mo 4d. A shell may have gaps between its marks, so its centre is a mean and needn't be a level. Weight in a distant band can pull a mark far out, and the centre too.", "Densities of states are of both spins, and are converged to about 5%, except beside narrow peaks and in dips. Those at the Fermi level are averaged over about 0.1 eV, so beside a steep edge they take in its tail.", "The rest of the states lies in shells that aren't named, such as most elements' outer s, or in no orbital, as between the atoms. Most metals' empty p shells aren't projected on, so their neighbours' counts and shares take in part of that weight.", "These states are calculated without spin–orbit coupling, which would split Hf 5d."], "structure": {"cell": {"a": 3.195, "c": 6.432}, "sites": [["Hf", "1a", 0, 0, 0], ["Ti", "1a", 0, 0, 0.4962], ["Mo", "1b", 0.5, 0.5, 0.2651], ["Rh", "1b", 0.5, 0.5, 0.7446]], "relaxed_in": "r²SCAN", "starting_structure": "a calculated one from the Alexandria database"}, "values": {"filled_shells": {"Hf 5d": {"electrons_per_atom": 3.0, "centre_eV": -2.34, "lower_mark_eV": -4.3, "upper_mark_eV": -0.5}, "Ti 3d": {"electrons_per_atom": 2.7, "centre_eV": -1.77, "lower_mark_eV": -3.8, "upper_mark_eV": -0.4}, "Mo 4d": {"electrons_per_atom": 5.4, "centre_eV": -1.7, "lower_mark_eV": -3.5, "upper_mark_eV": -0.5}, "Rh 4d": {"electrons_per_atom": 8.3, "centre_eV": -3.05, "lower_mark_eV": -4.3, "upper_mark_eV": -1.4}}, "states_at_the_fermi_level_per_eV_per_atom": 0.78, "mean_states_per_eV_per_atom_in_ranges_from_the_fermi_level": {"−1.5 to 0 eV": 1.09, "−0.3 to 0 eV": 0.78, "0 to 0.3 eV": 0.71, "0 to 1.5 eV": 0.73}, "shares_at_the_fermi_level_percent": {"Mo 4d": 36, "Ti 3d": 21, "Rh 4d": 16, "Hf 5d": 14, "the rest": 13}, "states_at_the_fermi_level_per_eV_per_atom_of_its_element": {"Hf 5d": 0.43, "Ti 3d": 0.67, "Mo 4d": 1.12, "Rh 4d": 0.49}}, "ground_state": {"method": "r²SCAN", "program": "our DFT code", "energy_above_hull_meV_per_atom": 46, "magnetic_order": "none"}, "notes_on_the_results": {"notes": ["Within 1.5 eV of the Fermi level the density of states, per eV and atom and averaged over about 0.1 eV, is highest (1.37) at −0.85 eV. Within 1.5 eV of the Fermi level it is lowest (0.37) at +0.45 eV."]}, "run_times": {"this_property": ["Our DFT code, r²SCAN single point with density of states (4 atoms, 726 k-points, 4,410-point k-mesh for the density of states): 41 s on 4 vCPUs (AMD EPYC)."]}}